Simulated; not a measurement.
{"formula": "MgRh2P", "space_group": "Pnma", "property": "plasma frequency and Fermi velocity", "method": {"name": "r²SCAN", "program": "The DFT code and BoltzTraP2 26.3.1", "known_error": "In our tests on 28 metals, its plasma frequencies missed the measured ones by 13% in the median and were mostly too high, most of all in the magnets Fe and FeSn, at 1.7 and 2.6 times the measured."}, "notes": ["BoltzTraP2 interpolated the bands from 390 irreducible k-points. The sums over the Fermi surface are at 300 K, without spin–orbit coupling. The plasma frequency is Drude's, unscreened. All electrons are taken to have one mean free path λ, which isn't calculated. Correlations that make electrons heavier are left out."], "structure": {"cell": {"a": 6.1, "b": 6.877, "c": 5.446}, "sites": [["Mg", "4c", 0.0189, 0.25, 0.0737], ["Rh", "8d", 0.1695, 0.5418, 0.3374], ["P", "4c", 0.1163, 0.25, 0.566]], "relaxed_in": "r²SCAN", "starting_structure": "a calculated one from the Open Quantum Materials Database"}, "values": {"plasma_frequency_eV": 3.65, "rms_fermi_velocity_1e5_m_per_s": 4.54, "resistivity_times_mean_free_path_1e-16_ohm_m2": 17.5, "lowest_plasma_frequency_eV": 2.58, "highest_plasma_frequency_eV": 4.24, "resistivity_times_mean_free_path_along_best_axis_1e-16_ohm_m2": 12.8, "resistivity_times_mean_free_path_along_worst_axis_1e-16_ohm_m2": 33.4}, "ground_state": {"method": "r²SCAN", "program": "dft", "energy_above_hull_meV_per_atom": 0, "magnetic_order": "none"}, "notes_on_the_results": {"notes": ["The plasma frequency is 4.24 eV along b, 3.92 along c and 2.58 along a, with a root mean square of 3.65. On their own k-mesh, these sums have 0.35 states per eV and atom at the Fermi level.", "The resistivity times λ is 12.8 × 10⁻¹⁶ Ω m² along b, 15.9 along c and 33.4 along a, with a harmonic mean of 17.5."]}, "run_times": {"this_property": ["r²SCAN single point with band energies, 5 runs (16 atoms, 200 k-points): from 11 s (bands at 72 k-points) to 23 s (bands at 320 k-points) on 16 vCPUs (AMD EPYC), summing to 91 s.", "BoltzTraP2, band interpolation and Boltzmann transport, 3 runs (16 atoms, 6 bands): from 4 s (72 irreducible k-points) to 4 s (390 irreducible k-points) on 4 vCPUs (AMD EPYC), summing to 12 s.", "Together these used 25 vCPU-minutes."]}}